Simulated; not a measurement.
{"material": "amorphous Sn₅₄Zn₃₁Zr₈In₇ oxide", "nominal_atomic_percent": {"In": 2.64, "O": 62.34, "Sn": 20.34, "Zn": 11.68, "Zr": 3.01}, "how_its_cells_were_made": "The learned potential PET-MAD-S 1.6 cooled 6 melts of about 100 atoms (starting temperature 3100 to 3500 K) at 69 to 78 K/ps, with its pressure corrected to DFT's, to 45% of their starting temperature, and then to 300 K in a few ps. VASP, in r²SCAN+rVV10 without spin, then relaxed each glass's atoms and volume at 0 K. Springs kept the hot anions from pairing. So fast a quench leaves more disorder than a real glass has, and the composition may really crystallise or unmix.", "cell": "Number 5 of 6. One cell's values scatter about the glass's.", "atoms_in_the_cell": {"In": 4, "O": 63, "Sn": 20, "Zn": 11, "Zr": 3}, "structure": {"method": "A learned potential's quench, last relaxed in r²SCAN+rVV10 by our DFT code.", "cubic_cell_side_angstrom": 10.834, "positions_angstrom": {"In": [[8.79, 6.94, 10.13], [1.52, 0.95, 8.88], [3.84, 5.65, 5.62], [4.77, 0.21, 8.06]], "O": [[8.13, 8.9, 0.08], [2.01, 4.71, 2.16], [7.3, 4.8, 3.02], [1.92, 1.14, 4.82], [1.43, 4.2, 8.35], [3.51, 9.17, 5.35], [1.35, 3.99, 4.66], [2.5, 6.79, 4.06], [3.17, 1.63, 7.99], [3.66, 6.68, 9.63], [0.3, 9.27, 3.18], [4.18, 4.72, 3.71], [5.83, 2.16, 8.14], [2.77, 7.72, 1.33], [9.38, 9.04, 7.47], [6.6, 3.64, 10.34], [2.97, 10.43, 2.66], [8.22, 4.12, 7.55], [5.44, 6.93, 5.98], [3.64, 9.3, 8.29], [6.96, 9.41, 5.73], [0.47, 7.7, 5.81], [4.99, 0.73, 6.08], [6.56, 10.76, 1.57], [2.53, 6.58, 7.03], [6.19, 2.72, 1.92], [9.82, 0.56, 5.27], [5.17, 8.88, 0.33], [9.03, 10.77, 2.94], [8.04, 7.91, 2.65], [8.22, 6.59, 5.53], [10.3, 6.18, 8.64], [10.4, 6.14, 3.19], [0.16, 2.15, 7.32], [7.8, 6.95, 8.1], [1.15, 10.34, 7.17], [1.46, 8.12, 9.01], [10.44, 7.82, 0.53], [8.84, 2.49, 1.5], [2.16, 10.3, 10.47], [7.9, 1.07, 10.19], [5.41, 10.24, 3.74], [5.44, 5.09, 8.11], [10.39, 5.23, 6.24], [0.84, 1.75, 2.53], [3.92, 3.73, 9.81], [4.99, 0.72, 10.32], [4.21, 2.19, 3.8], [8.16, 1.03, 7.31], [1.35, 5.5, 10.73], [6.35, 9.84, 8.63], [0.96, 2.06, 10.61], [9.26, 5.3, 0.58], [7.13, 1.96, 4.31], [10.38, 0.16, 9.17], [9.44, 3.05, 9.51], [5.1, 7.5, 2.98], [3.17, 2.38, 1.24], [4.73, 5.04, 1.11], [5.93, 4.23, 5.73], [3.29, 3.77, 6.29], [10.49, 10.59, 0.84], [6.83, 6.31, 0.07]], "Sn": [[6.94, 5.59, 6.77], [9.86, 1.46, 10.79], [3.55, 6.1, 2.32], [1.68, 6.1, 8.9], [4.29, 3.32, 7.85], [7.68, 2.46, 8.66], [6.71, 10.27, 10.49], [7.61, 1.23, 2.56], [7.73, 4.24, 1.13], [4.93, 2.51, 0.33], [10.31, 4.03, 7.91], [5.51, 8.51, 4.74], [5.2, 5.49, 10.06], [3.78, 0.32, 4.55], [0.75, 5.91, 4.73], [0.15, 0.36, 3.77], [10.0, 0.16, 7.16], [9.68, 7.14, 6.88], [9.45, 9.08, 1.82], [5.83, 3.51, 3.89]], "Zn": [[6.49, 7.62, 1.52], [0.19, 5.95, 1.34], [4.74, 9.9, 1.96], [8.5, 6.29, 3.62], [7.41, 8.84, 7.48], [1.94, 0.68, 1.17], [0.27, 9.32, 10.16], [6.96, 0.58, 5.75], [1.65, 2.65, 6.17], [1.96, 3.72, 0.13], [2.08, 8.64, 2.93]], "Zr": [[2.23, 8.67, 6.92], [3.31, 8.62, 10.25], [2.39, 3.02, 3.2]]}}, "density": {"method": "The volume that VASP's r²SCAN+rVV10 gave after the learned potential's quench.", "known_error": "It was 4% from the measured density (root mean square) in 45 oxide glasses and dense films.", "g_per_cm3": 6.31}, "thermal_conductivity": {"method": "Calculated by the harmonic theory of Allen and Feldman, in r²SCAN+rVV10 without spin, by our plane-wave PAW DFT code. That relaxed the cell's atoms again at its volume, to 0.003 eV/Å, and found its force constants by perturbation theory, at 500 eV and Γ. They were interpolated to 4×4×4 wavevectors, with the long-ranged forces of the Born charges. A mode's diffusivity sums its couplings to the others by the heat flux, and we gave that sum's delta function a Gaussian's standard deviation of 1 meV, which is four spacings of the lower half of the modes. The modes have Bose–Einstein statistics, and the structure is frozen at every temperature. Anharmonicity, the long free paths of sound waves, any electrons' heat and a film's interfaces are left out.", "known_error": "It usually reads low, and it failed its check on films. For about 55 bulk oxide glasses at room temperature, it gave a median 0.8 of the measured value, and 0.65 to 1.1 for eight in ten. About a quarter of those were measured as diffusivities, which we multiplied by our own heat capacities. For 19 oxide and nitride films the median was 0.8 too, but that range was 0.5 to 1.6, and it predicted the changes between one laboratory's films no better than assuming none. In–Zn and In–Ga–Zn oxides read 0.45 to 0.75, and no oxide of Hf or Zr could be checked. Other temperatures are nearly unchecked, and the cold values can be much lower still, as Si₃N₄'s was at 100 K.", "at_300_k_w_per_m_k": 0.823, "along_x_y_and_z_at_300_k_w_per_m_k": [0.804, 0.831, 0.835], "by_temperature_w_per_m_k": {"100 K": 0.452, "150 K": 0.602, "200 K": 0.705, "250 K": 0.775, "300 K": 0.823, "400 K": 0.882, "500 K": 0.915, "600 K": 0.934}}, "dielectric_response": {"method": "Perturbation theory in r²SCAN+rVV10 by our DFT code, on a shifted 2×2×2 mesh, with the ions' part from the harmonic modes at Γ. One soft mode can dominate that part in a cell.", "known_error": "These weren't themselves checked against measurements. In 356 oxide cells both constants were a median 2% above those of a method in VASP, whose static constant erred by about 25% against measured oxides. That one was 1.6 to 1.8 times too high for five of nine films with much La or Zr, and only 0.4 to 0.6 of the four highest measured constants, those of Nb₂O₅, SrTa₂O₆, LaLuO₃ and a bismuth borate.", "electronic_dielectric_constant": 4.26, "static_dielectric_constant": 17.3, "mean_born_charges_e": {"In": 3.36, "O": -2.14, "Sn": 4.06, "Zn": 2.26, "Zr": 5.1}}, "run_times": ["r²SCAN+rVV10 relaxation, perturbation theory with a field and Allen–Feldman sums in our DFT code (101 atoms): 695 s on 16 vCPUs (AMD EPYC)."]}